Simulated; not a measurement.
{"material": "amorphous SiO₂/largely crystalline HfO₂ with an oxide layer of 75% Be and 25% Ta", "family": "dipole layers between amorphous silica and largely crystalline hafnia", "design": {"dopant": "Be", "codopant": "Ta", "share": 25}, "added_cations_1e14_per_cm2": {"Be": 5.44, "Ta": 1.81}, "method": "Learned potentials made this structure. NEP89 quenched the two films, and PET-MAD relaxed them, and then, with every mass set to 25 u, melted the middle of the stack at 5000 K, held it at 3200 K for 4.5 ps, cooled it to 1400 K in 9 ps and then to 100 K, and relaxed it. r²SCAN at 500 eV (PAW, Γ point, dipole correction) then relaxed it for up to 12 steps, towards 0.12 eV/Å. Atoms tagged 0 stayed where the potentials put them, and those tagged 2 moved as one body. The undoped stacks' and crystalline oxides' values were calculated beforehand in the DFT code, with the same PAW files. A threshold shift is the vacuum step of a blank, which is the same stack with a layer of HfO₂, less this stack's.", "check_against_measurements": "This method missed its check: for six elements, differences between mean shifts were 0.32 V off, where 0.25 was allowed and predicting no change gives 0.44. That supports a large change's direction, and not its size. The other quantities are unchecked. No measured shift was compared for Be.", "limits": "There is no silicon channel, gate metal or fixed charge, and the layer was put at the interface by hand. The potentials have no explicit long-range electrostatics. PET-MAD's energies favour large dipoles more than r²SCAN's do, so it probably exaggerates differences between layers. The slab's free faces can set its gap. The melt's height is fixed by an assumed volume for each oxide, which the added thickness mostly repeats.", "note": "This is one small glass. Its step scatters from glass to glass by 0.6 to 1.2 V, depending on the layer, so only the mean of many is a prediction. A state's shares are as the DFT code divides it among the atoms, and another division would give other shares.", "zero_of_the_shifts": "The blank only adds HfO₂ to HfO₂, which should shift nothing, yet its vacuum step lies 0.26 ± 0.05 V from that of the stack with no layer, for an unknown cause. So the zero of these shifts is unsure by about that much, and those from the blank were mostly more negative than the measured ones.", "threshold_shift_of_all_cells_V": {"mean": 0.172, "standard_error": 0.075, "cells": 128, "mean_from_the_stack_with_no_layer": 0.437}, "r2SCAN": {"vacuum_step_hafnia_less_silica_eV": -1.564, "slab_gap_eV": 4.236, "highest_filled_state_shares": {"Si": 0.0, "O": 0.95, "Hf": 0.03, "Ta": 0.01, "Be": 0.01}, "lowest_empty_state_shares": {"Si": 0.01, "O": 0.37, "Hf": 0.27, "Ta": 0.35, "Be": 0.0}, "threshold_shift_V": 0.024, "largest_force_left_eV_per_angstrom": 0.074, "dopants": {"Be": {"effective_coordination_number": 3.13, "oxygen_bond_angstrom": 1.572, "share_of_its_oxygens_on_Si": 0.6, "share_of_its_oxygens_on_Hf": 0.53}, "Ta": {"effective_coordination_number": 5.04, "oxygen_bond_angstrom": 1.934, "share_of_its_oxygens_on_Si": 0.3, "share_of_its_oxygens_on_Hf": 0.5}}, "Si_O_Si_bridges": 41, "oxygens_on_one_Si": 14, "O_O_bonds": 0}, "structure_from_the_learned_potentials": {"cell_angstrom": [10.5, 10.5, 29.0], "elements": "Si O Si O O O O Si Si Si O Si Si O O O O O Si O O O Si Si O O Si O O Si Si O Si O O O O O Si O O Si O O O O O Si Si O O O O Si Si O O O O O O Si Si O O O O Si O Si O O O Hf Hf O Hf Hf O Hf Hf O O O O O O O O O Hf Hf Hf O O O O O O O Hf Hf Hf Hf O O O O Hf O O O Hf O O Hf O O O O O Hf O O O O O Hf O O O O Hf O Hf Hf Hf Hf O O O O O Hf Ta Ta O Be O Be O O O O O Be O O O Be O Be Be", "tags": "1111100100001101100111010101011000010011100001010010110000011100101110112221112112112111112221111212111212121111121222121121221211121111121112211111111111111111111", "positions_angstrom": [[6.112, 6.078, 9.796], [7.475, 1.887, 12.394], [1.651, 4.357, 10.901], [4.997, 2.701, 13.322], [7.285, 0.397, 10.194], [4.228, 0.771, 6.313], [3.615, 0.023, 8.667], [0.578, 6.914, 10.305], [8.544, 1.323, 6.429], [1.654, 8.799, 6.933], [7.317, 7.693, 6.41], [6.32, 3.353, 6.465], [6.641, 6.602, 12.768], [7.616, 3.285, 10.219], [10.498, 6.438, 8.854], [6.864, 6.354, 11.19], [0.556, 5.54, 11.238], [3.289, 8.769, 6.764], [4.272, 9.977, 7.282], [5.724, 7.908, 12.975], [5.046, 10.244, 15.017], [10.313, 8.089, 11.142], [1.027, 1.058, 6.144], [6.131, 3.098, 9.556], [3.034, 5.487, 8.33], [5.181, 2.234, 10.606], [7.544, 6.204, 7.053], [0.564, 10.397, 12.462], [8.376, 9.32, 8.293], [4.855, 1.608, 12.09], [8.354, 3.08, 11.67], [3.107, 3.1, 7.439], [0.102, 6.146, 7.274], [7.594, 2.522, 5.88], [7.888, 10.376, 6.013], [9.789, 2.385, 11.545], [9.104, 5.886, 6.746], [1.35, 9.315, 8.475], [5.21, 4.095, 14.212], [9.831, 10.444, 10.108], [2.138, 7.315, 10.078], [2.081, 4.222, 7.974], [1.308, 1.248, 7.75], [0.946, 4.78, 6.967], [2.177, 1.953, 5.366], [1.739, 3.1, 11.904], [8.712, 1.345, 8.073], [7.297, 0.378, 11.829], [7.343, 9.203, 7.013], [6.665, 4.953, 6.472], [8.507, 4.334, 12.641], [1.139, 9.95, 5.886], [5.734, 0.207, 12.313], [3.308, 6.24, 9.745], [8.544, 0.18, 9.197], [5.803, 9.532, 7.405], [6.145, 2.661, 7.943], [0.892, 7.412, 6.625], [7.179, 6.339, 8.631], [2.792, 7.319, 17.318], [1.401, 3.786, 9.393], [9.988, 9.65, 11.496], [2.012, 0.276, 8.861], [4.918, 3.121, 5.628], [3.114, 5.097, 10.913], [10.025, 1.533, 5.784], [1.755, 0.926, 10.25], [0.024, 6.725, 15.678], [5.522, 4.589, 9.603], [3.613, 2.255, 6.139], [4.749, 6.973, 9.744], [9.908, 5.489, 14.713], [2.088, 9.556, 21.785], [9.094, 7.884, 22.915], [0.355, 5.448, 21.307], [0.493, 6.179, 19.399], [9.062, 2.503, 20.638], [0.873, 10.002, 15.647], [9.104, 4.458, 21.813], [6.83, 4.382, 17.976], [5.451, 7.336, 18.966], [7.345, 6.639, 23.043], [9.361, 1.571, 14.567], [7.277, 1.242, 20.574], [5.592, 1.492, 22.49], [3.817, 6.239, 19.461], [5.975, 3.466, 15.513], [5.544, 2.91, 18.326], [9.819, 6.938, 17.097], [3.368, 2.271, 15.981], [3.835, 0.156, 22.322], [7.336, 0.156, 22.334], [5.592, 7.892, 22.909], [0.301, 8.848, 19.312], [3.752, 3.598, 20.092], [3.32, 1.106, 12.181], [1.942, 1.818, 18.868], [3.847, 9.078, 23.625], [1.077, 3.296, 14.619], [9.095, 1.488, 22.506], [0.396, 0.444, 18.578], [3.523, 2.643, 18.045], [3.771, 9.378, 17.127], [3.855, 5.451, 21.306], [5.354, 5.814, 17.345], [2.094, 1.492, 22.488], [7.185, 1.006, 16.545], [2.083, 6.985, 21.109], [9.06, 1.931, 16.544], [3.959, 1.201, 20.558], [1.713, 0.847, 14.285], [7.25, 6.073, 19.213], [2.062, 2.594, 20.812], [5.605, 4.465, 21.802], [0.321, 3.53, 20.349], [0.334, 0.154, 22.332], [5.585, 6.984, 21.103], [3.844, 6.637, 23.046], [9.557, 10.176, 16.952], [0.34, 9.074, 23.634], [8.148, 6.85, 13.43], [7.507, 9.521, 16.955], [7.334, 9.077, 23.634], [3.011, 9.114, 12.828], [2.104, 4.462, 21.804], [0.345, 6.633, 23.052], [7.396, 3.699, 19.974], [7.36, 5.448, 21.305], [0.281, 0.98, 20.542], [7.718, 8.671, 15.284], [1.754, 9.811, 17.507], [5.593, 9.557, 21.773], [5.292, 1.541, 15.857], [7.805, 8.638, 18.735], [0.228, 1.988, 13.262], [9.369, 7.456, 19.038], [5.593, 2.48, 20.718], [2.091, 7.888, 22.914], [4.286, 7.291, 15.159], [3.837, 4.753, 14.753], [9.334, 1.776, 18.615], [9.097, 6.981, 21.107], [9.088, 9.552, 21.788], [2.088, 7.652, 19.201], [4.344, 8.755, 14.023], [3.573, 5.826, 16.358], [0.706, 1.477, 16.532], [1.874, 2.138, 15.439], [8.358, 3.758, 16.957], [8.907, 5.46, 13.524], [2.93, 4.434, 17.422], [5.648, 8.599, 17.345], [10.312, 8.151, 14.85], [8.483, 9.808, 12.252], [3.812, 8.782, 19.153], [0.82, 4.73, 14.868], [4.472, 0.716, 17.526], [6.006, 5.26, 13.427], [1.503, 5.96, 15.589], [8.68, 8.048, 14.366], [2.705, 9.222, 15.364], [2.248, 10.469, 12.87], [2.331, 1.825, 11.23]]}, "structure_after_r2SCAN": {"cell_angstrom": [10.5, 10.5, 29.0], "elements": "Si O Si O O O O Si Si Si O Si Si O O O O O Si O O O Si Si O O Si O O Si Si O Si O O O O O Si O O Si O O O O O Si Si O O O O Si Si O O O O O O Si Si O O O O Si O Si O O O Hf Hf O Hf Hf O Hf Hf O O O O O O O O O Hf Hf Hf O O O O O O O Hf Hf Hf Hf O O O O Hf O O O Hf O O Hf O O O O O Hf O O O O O Hf O O O O Hf O Hf Hf Hf Hf O O O O O Hf Ta Ta O Be O Be O O O O O Be O O O Be O Be Be", "tags": "1111100100001101100111010101011000010011100001010010110000011100101110112221112112112111112221111212111212121111121222121121221211121111121112211111111111111111111", "positions_angstrom": [[6.133, 6.02, 9.8], [7.5, 1.77, 12.4], [1.673, 4.304, 10.901], [5.078, 2.488, 13.352], [7.285, 0.356, 10.186], [4.228, 0.771, 6.313], [3.615, 0.023, 8.667], [0.591, 6.856, 10.309], [8.544, 1.323, 6.429], [1.654, 8.799, 6.933], [7.317, 7.693, 6.41], [6.32, 3.353, 6.465], [6.728, 6.392, 12.772], [7.637, 3.174, 10.221], [10.498, 6.438, 8.854], [6.922, 6.2, 11.186], [0.573, 5.48, 11.235], [3.289, 8.769, 6.764], [4.272, 9.977, 7.282], [5.785, 7.675, 12.996], [5.173, 10.013, 14.953], [10.292, 8.003, 11.131], [1.027, 1.058, 6.144], [6.144, 3.04, 9.565], [3.034, 5.487, 8.33], [5.187, 2.17, 10.612], [7.544, 6.204, 7.053], [0.607, 10.252, 12.419], [8.376, 9.32, 8.293], [4.885, 1.47, 12.068], [8.404, 2.926, 11.649], [3.107, 3.1, 7.439], [0.102, 6.146, 7.274], [7.594, 2.522, 5.88], [7.888, 10.376, 6.013], [9.818, 2.19, 11.524], [9.104, 5.886, 6.746], [1.35, 9.315, 8.475], [5.326, 3.875, 14.22], [9.834, 10.382, 10.087], [2.149, 7.279, 10.1], [2.081, 4.222, 7.974], [1.308, 1.248, 7.75], [0.946, 4.78, 6.967], [2.177, 1.953, 5.366], [1.763, 3.046, 11.902], [8.712, 1.345, 8.073], [7.315, 0.27, 11.816], [7.343, 9.203, 7.013], [6.665, 4.953, 6.472], [8.612, 4.169, 12.611], [1.139, 9.95, 5.886], [5.754, 0.068, 12.266], [3.322, 6.209, 9.76], [8.544, 0.18, 9.197], [5.803, 9.532, 7.405], [6.145, 2.661, 7.943], [0.892, 7.412, 6.625], [7.179, 6.339, 8.631], [2.846, 7.028, 17.302], [1.416, 3.761, 9.387], [9.991, 9.564, 11.456], [2.012, 0.276, 8.861], [4.918, 3.121, 5.628], [3.132, 5.051, 10.911], [10.025, 1.533, 5.784], [1.75, 0.924, 10.248], [0.14, 6.488, 15.627], [5.545, 4.532, 9.614], [3.613, 2.255, 6.139], [4.774, 6.92, 9.784], [10.025, 5.273, 14.65], [2.169, 9.17, 21.748], [9.175, 7.499, 22.879], [0.436, 5.062, 21.27], [0.571, 5.81, 19.369], [9.138, 2.133, 20.599], [0.958, 9.768, 15.614], [9.185, 4.073, 21.776], [6.888, 4.056, 17.91], [5.531, 6.999, 18.945], [7.426, 6.254, 23.006], [9.431, 1.332, 14.533], [7.35, 0.856, 20.539], [5.674, 1.107, 22.453], [3.906, 5.884, 19.434], [6.068, 3.245, 15.536], [5.605, 2.576, 18.224], [9.94, 6.657, 17.053], [3.451, 2.009, 15.931], [3.916, -0.229, 22.286], [7.418, -0.229, 22.297], [5.673, 7.507, 22.872], [0.393, 8.491, 19.275], [3.839, 3.226, 20.052], [3.34, 1.005, 12.158], [2.02, 1.487, 18.841], [3.928, 8.693, 23.589], [1.154, 3.06, 14.619], [9.176, 1.103, 22.469], [0.476, 0.118, 18.541], [3.572, 2.345, 17.995], [3.842, 9.05, 17.109], [3.936, 5.066, 21.269], [5.426, 5.536, 17.314], [2.175, 1.107, 22.451], [7.27, 0.726, 16.537], [2.164, 6.6, 21.072], [9.147, 1.65, 16.52], [4.038, 0.828, 20.536], [1.78, 0.63, 14.255], [7.326, 5.72, 19.176], [2.144, 2.217, 20.787], [5.686, 4.079, 21.766], [0.403, 3.154, 20.33], [0.415, -0.231, 22.296], [5.666, 6.599, 21.066], [3.926, 6.252, 23.009], [9.642, 9.903, 16.919], [0.421, 8.689, 23.597], [8.241, 6.657, 13.406], [7.592, 9.24, 16.964], [7.415, 8.692, 23.597], [3.1, 8.973, 12.786], [2.185, 4.077, 21.767], [0.426, 6.248, 23.015], [7.452, 3.323, 19.927], [7.441, 5.063, 21.268], [0.363, 0.604, 20.511], [7.805, 8.4, 15.296], [1.824, 9.521, 17.462], [5.675, 9.172, 21.737], [5.387, 1.286, 15.845], [7.941, 8.328, 18.72], [0.278, 1.787, 13.232], [9.461, 7.1, 19.007], [5.676, 2.097, 20.687], [2.172, 7.502, 22.877], [4.367, 7.11, 15.212], [3.941, 4.544, 14.71], [9.412, 1.456, 18.598], [9.179, 6.596, 21.071], [9.169, 9.166, 21.751], [2.163, 7.3, 19.192], [4.4, 8.549, 14.002], [3.657, 5.561, 16.331], [0.782, 1.21, 16.512], [1.957, 1.89, 15.396], [8.456, 3.468, 16.946], [9.018, 5.288, 13.475], [3.008, 4.152, 17.374], [5.744, 8.325, 17.388], [10.401, 7.92, 14.815], [8.497, 9.703, 12.222], [3.864, 8.443, 19.145], [0.924, 4.499, 14.824], [4.503, 0.41, 17.46], [6.135, 5.027, 13.429], [1.617, 5.728, 15.53], [8.772, 7.816, 14.363], [2.79, 9.0, 15.324], [2.313, 10.313, 12.835], [2.376, 1.782, 11.23]]}, "run_times": ["melt and quench of 2 cells with the learned potential PET-MAD, 64 runs (163 atoms): 3,108 to 7,064 s each on 4 vCPUs (AMD EPYC).", "r²SCAN relaxation, 128 runs (163 atoms): 104 to 1,560 s each on 16 vCPUs (AMD EPYC, Intel Xeon).", "HSE06 single point, 4 runs (163 atoms): 369 to 661 s each on 16 vCPUs (AMD EPYC, Intel Xeon)."]}